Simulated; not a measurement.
{"material": "amorphous Si₉₁Sr₉ oxide", "nominal_atomic_percent": {"O": 65.64, "Si": 31.27, "Sr": 3.09}, "how_its_cells_were_made": "The learned potential PET-MAD-S 1.6 cooled 6 melts of about 99 atoms (starting temperature 4200 to 4400 K) at 91 to 96 K/ps, with its pressure corrected to DFT's, to 45% of their starting temperature, and then to 300 K in a few ps. VASP, in r²SCAN+rVV10 without spin, then relaxed each glass's atoms and volume at 0 K. Springs kept the hot anions from pairing. So fast a quench leaves more disorder than a real glass has, and the composition may really crystallise or unmix.", "cell": "Number 6 of 6. One cell's values scatter about the glass's.", "atoms_in_the_cell": {"O": 65, "Si": 31, "Sr": 3}, "structure": {"method": "A learned potential's quench, last relaxed in r²SCAN+rVV10 by our DFT code.", "cubic_cell_side_angstrom": 11.237, "positions_angstrom": {"O": [[0.13, 6.64, 4.37], [2.59, 0.39, 0.16], [9.11, 8.09, 8.45], [1.88, 7.63, 2.75], [6.82, 0.18, 5.17], [0.11, 5.93, 1.76], [8.57, 3.07, 1.63], [2.32, 4.71, 3.51], [9.18, 2.79, 4.11], [6.62, 8.23, 7.85], [10.5, 8.54, 11.16], [1.92, 4.2, 0.95], [3.29, 2.33, 9.85], [8.67, 3.87, 6.28], [4.95, 0.53, 3.14], [7.5, 4.41, 8.52], [7.3, 10.47, 9.03], [4.85, 6.31, 7.44], [4.66, 5.62, 4.29], [5.91, 7.88, 5.44], [9.17, 10.63, 4.3], [8.43, 9.94, 6.74], [5.26, 0.44, 7.81], [6.34, 9.54, 3.42], [3.5, 3.77, 5.59], [3.61, 6.62, 9.66], [3.08, 11.13, 8.81], [9.01, 1.23, 6.25], [9.14, 10.08, 1.61], [7.49, 0.52, 2.67], [5.91, 2.48, 1.53], [5.91, 7.15, 2.76], [0.7, 11.22, 5.95], [2.27, 6.13, 5.75], [3.11, 9.62, 1.66], [11.11, 3.42, 2.36], [10.76, 4.21, 11.08], [10.58, 8.26, 2.56], [0.93, 3.43, 9.02], [3.14, 10.43, 6.46], [1.77, 9.23, 10.59], [6.75, 4.77, 2.47], [3.98, 8.51, 3.94], [10.28, 5.57, 8.98], [9.69, 2.87, 9.01], [6.7, 2.01, 9.37], [10.1, 1.06, 2.45], [4.22, 1.4, 5.86], [0.57, 10.28, 1.38], [1.41, 8.51, 6.06], [6.01, 3.48, 6.56], [3.42, 2.61, 2.46], [4.29, 5.09, 1.79], [7.11, 4.06, 11.09], [5.47, 2.87, 4.09], [0.44, 7.85, 8.95], [11.11, 2.8, 5.98], [10.98, 10.45, 9.31], [10.93, 6.71, 6.82], [5.09, 0.3, 10.39], [3.11, 4.44, 8.13], [2.49, 1.87, 7.48], [5.19, 4.38, 9.47], [7.23, 5.93, 6.45], [1.97, 10.06, 4.02]], "Si": [[4.21, 5.47, 8.78], [6.62, 3.63, 9.62], [1.73, 10.08, 5.65], [6.18, 0.47, 9.15], [2.45, 3.06, 8.64], [3.53, 0.74, 10.13], [6.14, 7.07, 6.81], [3.0, 4.17, 2.11], [7.09, 3.6, 1.38], [0.37, 7.07, 2.85], [8.99, 11.17, 2.77], [0.21, 9.12, 9.95], [10.4, 7.02, 8.32], [8.36, 11.11, 5.64], [7.34, 4.39, 6.94], [0.33, 4.45, 1.18], [2.01, 10.2, 0.64], [2.73, 8.97, 3.08], [4.88, 2.85, 5.61], [7.91, 9.2, 8.09], [0.86, 7.0, 5.76], [5.43, 5.62, 2.82], [9.73, 2.63, 2.63], [6.35, 11.12, 3.64], [9.56, 2.7, 5.68], [10.64, 4.01, 9.46], [5.56, 8.23, 3.92], [10.5, 9.29, 1.34], [3.18, 5.16, 4.83], [4.95, 2.1, 2.76], [3.67, 0.56, 7.28]], "Sr": [[11.01, 1.14, 8.01], [1.67, 1.97, 4.83], [3.03, 8.51, 8.49]]}}, "density": {"method": "The volume that VASP's r²SCAN+rVV10 gave after the learned potential's quench.", "known_error": "It was 4% from the measured density (root mean square) in 45 oxide glasses and dense films.", "g_per_cm3": 2.54}, "thermal_conductivity": {"method": "Calculated by the harmonic theory of Allen and Feldman, in r²SCAN+rVV10 without spin, by our plane-wave PAW DFT code. That relaxed the cell's atoms again at its volume, to 0.003 eV/Å, and found its force constants by perturbation theory, at 500 eV and Γ. They were interpolated to 4×4×4 wavevectors, with the long-ranged forces of the Born charges. A mode's diffusivity sums its couplings to the others by the heat flux, and we gave that sum's delta function a Gaussian's standard deviation of 1.5 meV, which is four spacings of the lower half of the modes. The modes have Bose–Einstein statistics, and the structure is frozen at every temperature. Anharmonicity, the long free paths of sound waves, any electrons' heat and a film's interfaces are left out.", "known_error": "It usually reads low, and it failed its check on films. For about 55 bulk oxide glasses at room temperature, it gave a median 0.8 of the measured value, and 0.65 to 1.1 for eight in ten. About a quarter of those were measured as diffusivities, which we multiplied by our own heat capacities. For 19 oxide and nitride films the median was 0.8 too, but that range was 0.5 to 1.6, and it predicted the changes between one laboratory's films no better than assuming none. In–Zn and In–Ga–Zn oxides read 0.45 to 0.75, and no oxide of Hf or Zr could be checked. Other temperatures are nearly unchecked, and the cold values can be much lower still, as Si₃N₄'s was at 100 K.", "cautions": ["Some of these results are doubtful; see the notes after them."], "at_300_k_w_per_m_k": 0.838, "along_x_y_and_z_at_300_k_w_per_m_k": [0.687, 1.01, 0.814], "by_temperature_w_per_m_k": {"100 K": 0.418, "150 K": 0.578, "200 K": 0.692, "250 K": 0.776, "300 K": 0.838, "400 K": 0.925, "500 K": 0.98, "600 K": 1.02}, "notes_on_the_results": {"cautions": ["In this cell, some interpolated modes away from Γ are imaginary, and are left out."]}}, "dielectric_response": {"method": "Perturbation theory in r²SCAN+rVV10 by our DFT code, on a shifted 2×2×2 mesh, with the ions' part from the harmonic modes at Γ. One soft mode can dominate that part in a cell.", "known_error": "These weren't themselves checked against measurements. In 356 oxide cells both constants were a median 2% above those of a method in VASP, whose static constant erred by about 25% against measured oxides. That one was 1.6 to 1.8 times too high for five of nine films with much La or Zr, and only 0.4 to 0.6 of the four highest measured constants, those of Nb₂O₅, SrTa₂O₆, LaLuO₃ and a bismuth borate.", "electronic_dielectric_constant": 2.29, "static_dielectric_constant": 4.64, "mean_born_charges_e": {"O": -1.63, "Si": 3.19, "Sr": 2.37}}, "run_times": ["r²SCAN+rVV10 relaxation, perturbation theory with a field and Allen–Feldman sums in our DFT code (99 atoms): 401 s on 16 vCPUs (AMD EPYC)."]}